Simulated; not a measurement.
{"material": "amorphous Al₃O₃N", "defect": "F in place of O", "method": "These results are calculated by density functional theory, in the hybrid HSE06 unless a key names another functional. The film is modelled by 6 periodic cells, with no surface, which were chosen from 12 for a low energy and a wide gap. First the learned potential PET-MAD-S 1.6 quenched them from the melt at about 60 K/ps, with springs to keep hot anions from pairing. r²SCAN then aged each by keeping whichever of over 100 local disturbances lowered it, and r²SCAN+rVV10 relaxed it to zero stress. Plain r²SCAN then relaxed its atoms once more. Each site is a random O atom of a cell. The film only relaxes about the defect, and isn't melted or annealed with it, so an impurity that was there during growth may be bonded otherwise. Our plane-wave PAW DFT code relaxed each charge at fixed volume and spin, first in r²SCAN (500 eV) from distorted starts and from the neighbouring charges' structures, and then in HSE06 (450 eV) from the best of those, at the k-point (¼, ¼, ¼), with Γ too for the band edges. Spin–orbit coupling and zero-point motion are left out. Charged cells have Kumagai and Oba's correction, and vertical levels that of Gake et al., both in our own code, with the film's dielectric constants from perturbation theory in r²SCAN, at Γ in one to three of its cells.", "known_error": "In our tests, mostly on vacancies, H and main-group guests in oxides and nitrides, a site's thermodynamic level in HSE06 moved by 0.05 eV in VASP at the same structures (root mean square), by 0.2 in a cell four times as large, and by 0.2 with 60% more starts, which moved a mean of six sites by 0.1. Most hardly moved, and a few by 1 eV or more. Those starts moved HSE06's vertical levels by 0.4 eV, and formation energies in both HSE06 and r²SCAN by 0.2, apart from two sites in Si₃N₄. Where we compared them, HSE06's gaps of such cells lay from about 1.5 eV under measured ones (SiO₂ and AlN) to about 1 over (Nb₂O₅), so whether a level near an edge is in a real film's gap isn't settled.", "check_against_measurements": "We found no measured level of an identified defect in an amorphous nitride. In HSE06, eleven vertical levels in amorphous oxides were 0.9 eV from measured absorption, photoemission and detrapping energies (root mean square), which misses our bar of 0.6, though an absorption also has the attraction that these leave out. The error in a change was 1.2 eV, against 2.1 for predicting none. HSE06's thermodynamic levels in two silicate glasses failed against redox potentials in melts: under 80% of pairs were in order, and changes were worse than predicting none. A melt compensates each charge and these cells don't, and the errors follow the defect's charge, by about 1 eV for each unit.", "definitions": "A level is the Fermi level at which two relaxed charges are equal in energy, whatever barrier lies between them. A vertical level keeps the atoms of its first charge, and has no attraction between electron and hole. Each method's edges are its own highest filled and lowest empty levels of the same cell with nothing added. They can be tail states, and they and the film's own traps can lie on the miscoordinated atoms that a fast quench leaves. U is the level at which a charge gains an electron less that at which it loses one. It is given only at sites where every carrier is on or beside the defect, so its mean needn't be the difference of the mean levels. A carrier counts as spread if under about half of it lies in a sphere of 15 atoms' volume. So small a cell can't hold a shallow, hydrogen-like state. A state with no unpaired electron is spin-restricted. Each method has its own state of each charge, which is the lowest that it found, except that one with a spread carrier has to be 0.7 eV lower to count, and one with a carrier trapped elsewhere 0.5 eV. Charges that weren't tried can be lower, as the film itself can trap further carriers. A bond is any contact within 0.45 Å of the covalent radii's sum that no third atom bridges at over 80°. Formation energies have the Fermi level at the method's own valence edge, and exchange atoms with F₂ molecules and O₂ molecules. They leave out what the glass itself gained, where undoing the defect shows a gain. An atom's spin or share is that in its Voronoi cell.", "charges_tried": ["+1", "0", "−1"], "site": "5 of 6", "place_angstrom": [6.67, 8.85, 8.88], "bonds_of_the_O_that_was_there_in_r2scan": "Al at 1.76, Al at 1.77, Al at 1.90 Å", "the_host_cells_atoms_by_number_of_bonds_in_r2scan": {"Al": {"4": 36, "5": 11, "6": 1}, "N": {"3": 1, "4": 15}, "O": {"2": 4, "3": 42, "4": 2}}, "structure_before_relaxing_made_from_the_r2scan_host": {"lattice_angstrom": [[10.747, 0.063, -0.013], [0.063, 10.607, -0.083], [-0.013, -0.084, 10.771]], "positions_angstrom": {"Al1": [4.97, 9.15, 8.51], "Al2": [7.06, 2.81, 0.68], "Al3": [4.66, 8.44, 1.82], "Al4": [0.0, 4.82, 3.97], "Al5": [1.04, 0.52, 3.96], "Al6": [10.38, 3.43, 6.96], "Al7": [1.44, 8.41, 1.84], "Al8": [4.09, 1.99, 5.47], "Al9": [0.85, 1.63, 9.69], "Al10": [5.42, 4.84, 6.06], "Al11": [10.29, 10.41, 0.1], "Al12": [6.52, 3.32, 3.67], "Al13": [8.09, 8.86, 5.52], "Al14": [4.03, 7.39, 6.82], "Al15": [5.73, 10.06, 4.16], "Al16": [8.5, 2.11, 8.92], "Al17": [7.48, 10.3, 1.66], "Al18": [2.21, 3.86, 5.64], "Al19": [1.38, 2.98, 1.75], "Al20": [2.85, 3.93, 10.62], "Al21": [6.45, 6.98, 9.17], "Al22": [5.55, 5.58, 1.44], "Al23": [3.93, 1.57, 8.52], "Al24": [3.11, 9.58, 5.5], "Al25": [1.36, 7.62, 8.22], "Al26": [2.93, 4.55, 7.99], "Al27": [8.13, 5.8, 4.82], "Al28": [8.09, 5.38, 10.43], "Al29": [6.74, 0.98, 6.61], "Al30": [8.04, 4.92, 7.69], "Al31": [2.77, 5.56, 2.85], "Al32": [5.24, 0.34, 0.28], "Al33": [8.39, 7.1, 2.32], "Al34": [9.85, 7.68, 10.35], "Al35": [8.19, 9.63, 8.49], "Al36": [1.31, 1.1, 6.67], "Al37": [2.24, 10.04, 9.14], "Al38": [3.59, 6.93, 9.96], "Al39": [9.07, 2.25, 4.69], "Al40": [5.78, 6.73, 4.04], "Al41": [5.72, 4.04, 9.25], "Al42": [9.47, 7.08, 7.56], "Al43": [1.74, 6.68, 5.58], "Al44": [10.71, 9.27, 6.23], "Al45": [2.51, 0.35, 1.35], "Al46": [9.08, 4.17, 2.27], "Al47": [4.35, 2.81, 2.24], "Al48": [9.7, 10.02, 3.06], "N49": [9.24, 5.75, 3.33], "N50": [5.91, 3.66, 1.81], "N51": [2.95, 3.99, 1.75], "N52": [4.0, 3.32, 9.25], "N53": [6.61, 4.83, 4.68], "N54": [4.24, -0.02, 9.52], "N55": [9.12, 3.63, 8.21], "N56": [8.16, 6.39, 8.83], "N57": [1.42, 10.25, 5.49], "N58": [4.75, 7.25, 8.58], "N59": [3.85, 3.96, 6.37], "N60": [9.0, 8.8, 7.11], "N61": [6.22, 5.45, 10.39], "N62": [1.72, 5.2, 4.48], "N63": [1.32, 0.25, -0.03], "N64": [2.1, 1.23, 8.31], "O65": [7.52, 2.08, 5.53], "O66": [9.13, 9.28, 9.92], "O67": [1.01, 9.34, 7.9], "O68": [10.09, 1.07, 3.94], "O69": [2.93, 7.86, 5.21], "O70": [4.04, 9.2, 6.99], "O71": [0.74, 9.66, 2.88], "O72": [10.42, 1.7, 6.7], "O73": [3.06, 9.29, 1.68], "O74": [5.86, 9.45, 1.0], "O75": [5.13, 6.57, 5.79], "O76": [7.7, 0.71, 8.09], "O77": [1.78, 1.45, 2.58], "O78": [8.43, 8.83, 2.4], "O79": [6.71, 9.99, 5.69], "O80": [4.35, 7.02, 0.79], "O81": [6.93, 2.8, 9.66], "O82": [8.91, 5.81, 6.4], "O83": [6.84, 1.05, 0.6], "O84": [5.02, 1.48, 6.99], "O85": [0.05, 3.76, 2.51], "O86": [1.3, 4.02, 7.21], "O87": [2.51, 6.42, 7.27], "O88": [9.2, 0.27, 1.57], "O89": [2.66, 5.43, 9.67], "O90": [10.09, 3.72, 5.17], "O91": [0.35, 7.38, 6.38], "O92": [10.68, 6.99, 8.93], "O93": [6.71, 6.59, 2.32], "O94": [8.23, 2.95, 3.2], "O95": [8.49, 3.98, 0.65], "O96": [4.47, 5.87, 3.07], "O97": [2.22, 2.11, 5.33], "O98": [6.73, 0.32, 3.23], "O99": [5.18, 8.48, 3.53], "O100": [2.46, 8.22, 9.53], "O101": [0.21, 8.56, 0.61], "O102": [9.58, 9.32, 4.72], "O103": [4.84, 2.6, 3.97], "O104": [6.29, 4.57, 7.62], "O105": [1.75, 6.79, 2.25], "O106": [9.85, 1.3, 9.79], "O107": [1.32, 3.09, -0.06], "O108": [7.43, 7.43, 4.73], "O109": [4.07, 1.28, 1.29], "O110": [8.97, 6.67, 0.65], "O111": [4.11, 0.18, 4.8], "F112": [6.67, 8.85, 8.88]}}, "gap_in_hse06_ev": 4.52, "gap_in_r2scan_ev": 3.7, "levels": [{"charges": "+1/0", "above_valence_edge_in_hse06_ev": 4.55, "below_conduction_edge_in_hse06_ev": -0.03, "above_valence_edge_in_r2scan_ev": 3.84, "notes_on_hse06": ["Here it lies above the conduction edge, so charge 0 is at best metastable.", "Here the spin changes on the atoms beside the F, and hardly on the F itself."]}, {"charges": "0/−1", "above_valence_edge_in_hse06_ev": 2.95, "below_conduction_edge_in_hse06_ev": 1.57, "above_valence_edge_in_r2scan_ev": 2.4, "notes_on_hse06": ["Here a carrier lies mainly on the film's atoms beyond the defect's first neighbours at charge −1, in a trap that the film has anyway or that the defect made."]}, {"charges": "+1/−1", "above_valence_edge_in_hse06_ev": 3.75, "below_conduction_edge_in_hse06_ev": 0.77, "above_valence_edge_in_r2scan_ev": 3.12, "notes_on_hse06": ["Here a carrier lies mainly on the film's atoms beyond the defect's first neighbours at charge −1, in a trap that the film has anyway or that the defect made."]}], "vertical_levels": [{"from_charge": "0", "to_charge": "+1", "above_valence_edge_in_hse06_ev": 1.59, "below_conduction_edge_in_hse06_ev": 2.93}], "states_in_hse06": [{"charge": "+1", "unpaired_electrons": 0, "lowest_of_the_charges_tried_at_fermi_levels": "below 3.75 eV", "formation_energy_in_hse06_ev": -2.46, "formation_energy_in_r2scan_ev": -1.77, "correction_included_in_hse06_ev": 0.21, "bonds_of_the_added_F": "Al at 1.76, Al at 1.78 Å", "unpaired_electrons_tried_in_either_method": [0], "starts": {"HSE06": 1, "r²SCAN": 9}, "largest_force_ev_per_angstrom": 0.031, "relaxed_positions_of_atoms_that_moved_over_0.15_angstrom": {"Al21": [6.29, 6.43, 8.97], "Al35": [8.36, 9.79, 8.4], "Al41": [5.69, 3.88, 9.3], "N61": [6.15, 5.29, 10.43], "O76": [7.81, 0.8, 7.96], "O104": [6.24, 4.8, 7.76], "F112": [6.66, 9.3, 8.61]}}, {"charge": "0", "unpaired_electrons": 1, "carriers": "on or beside the defect", "formation_energy_in_hse06_ev": 2.09, "formation_energy_in_r2scan_ev": 2.07, "bonds_of_the_added_F": "Al at 1.86, Al at 1.91 Å", "atoms_with_most_spin": [{"atom": "Al1", "spin": 0.42, "from_the_added_atom_angstrom": 2.3, "bonds": "O at 1.79, N at 1.84, N at 1.92 Å"}, {"atom": "Al35", "spin": 0.12, "from_the_added_atom_angstrom": 1.9, "bonds": "O at 1.75, O at 1.79, N at 1.80, F at 1.91 Å"}], "unpaired_electrons_tried_in_either_method": [1], "starts": {"HSE06": 1, "r²SCAN": 14}, "largest_force_ev_per_angstrom": 0.022, "relaxed_positions_of_atoms_that_moved_over_0.15_angstrom": {"Al1": [5.08, 9.31, 8.33], "N58": [4.88, 7.42, 8.54], "O70": [3.89, 9.23, 6.99], "F112": [6.92, 8.61, 9.59]}}, {"charge": "−1", "unpaired_electrons": 0, "carriers": "some trapped elsewhere in the film", "lowest_of_the_charges_tried_at_fermi_levels": "above 3.75 eV", "formation_energy_in_hse06_ev": 5.04, "formation_energy_in_r2scan_ev": 4.47, "correction_included_in_hse06_ev": 0.24, "bonds_of_the_added_F": "Al at 1.70 Å", "shortest_new_or_shortened_unbridged_contacts_between_the_films_cations": ["Al1–Al35 at 2.72 Å"], "trapped_pairs": [{"what": "a pair of electrons", "mainly_on": [{"atom": "Al1", "share": 0.29, "from_the_added_atom_angstrom": 3.1, "bonds": "O at 1.86, N at 1.89, N at 1.95, Al at 2.72 Å"}, {"atom": "Al35", "share": 0.26, "from_the_added_atom_angstrom": 3.0, "bonds": "O at 1.79, O at 1.84, N at 1.85, Al at 2.72 Å"}]}], "unpaired_electrons_tried_in_either_method": [0, 2], "starts": {"HSE06": 3, "r²SCAN": 30}, "largest_force_ev_per_angstrom": 0.018, "relaxed_positions_of_atoms_that_moved_over_0.15_angstrom": {"Al1": [5.26, 9.32, 8.43], "Al7": [1.33, 8.38, 1.74], "Al21": [6.46, 6.88, 9.45], "Al34": [9.66, 7.66, 10.26], "Al35": [7.95, 9.64, 8.4], "N58": [4.92, 7.41, 8.65], "N61": [6.23, 5.28, 10.44], "O66": [9.04, 9.31, 9.78], "O72": [10.38, 1.79, 6.57], "O74": [5.65, 9.61, 1.16], "O76": [7.81, 0.8, 7.95], "O101": [0.08, 8.54, 0.53], "F112": [6.97, 7.97, 10.65]}}]}